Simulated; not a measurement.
{"formula": "Ru2GeSi", "space_group": "P4/mmm", "property": "band gap", "method": {"name": "HSE06, without phonons or spin–orbit coupling", "program": "dft", "known_error": "In our tests HSE06 closed several narrow gaps, of up to 0.3 eV, and an optical one of 0.75 eV. A zero can also be false where the real crystal has a lower symmetry."}, "structure": {"cell": {"a": 2.957, "c": 5.946}, "sites": [["Ru", "2g", 0, 0, 0.2589], ["Ge", "1c", 0.5, 0.5, 0], ["Si", "1d", 0.5, 0.5, 0.5]], "relaxed_in": "r²SCAN", "starting_structure": "a calculated one from the Alexandria database"}, "values": {"band_gap_eV": 0.0}, "measured": ["Measured on RuSi0.5Ge0.5 (alloy, P213): band gap 0.2 eV (electrical transport)."], "ground_state": {"method": "r²SCAN", "program": "dft", "energy_above_hull_meV_per_atom": 42, "band_gap_eV": 0.0, "magnetic_order": "none"}, "run_times": {"this_property": ["HSE06 single point with band energies (4 atoms, 405 k-points, bands at 11 k-points): 13 s on 16 vCPUs (AMD EPYC)."]}}